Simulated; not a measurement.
{"formula": "AgVO2(SeO3)", "space_group": "Pbcm", "property": "orbital make-up of the electronic states", "method": {"name": "r²SCAN, with Löwdin's projections of the states", "program": "our DFT code", "known_error": "In our tests on 61 crystals, our DFT code and VASP agreed within 0.05 eV on a centre and 1 point on a share nine times in ten, but another choice of orbitals often changes a share by 10 to 60% of itself, and typically moves a centre by 0.1 eV, or by 0.3 for an early metal's d and 0.7 for a metal's p."}, "notes": ["Our DFT code projects the states on free atoms' orbitals, made orthogonal by Löwdin's method, and our own script averages over energy, so counts and shares are approximate.", "A shell's centre is the mean energy of the middle 80% of its filled states, over all its element's atoms, and its marks are the means around their 10% and 90% points. Its count includes its share of the bonds, so a formally empty shell has one too.", "What a shell has below the lowest energy that is counted, as in the 2s bands of N, O and F, is left out, so its count can be short.", "Energies are from the valence-band top, and states are counted down to −12 eV. A shell may have gaps between its marks, so its centre is a mean and needn't be a level. Weight in a distant band can pull a mark far out, and the centre too.", "The shares of the highest filled and the lowest empty state are means over any states that are degenerate with them. Those within 0.3 eV can differ, since a flatter band nearby can outweigh that state.", "The rest of the states lies in shells that aren't named, such as most elements' outer s, or in no orbital, as between the atoms. Most metals' empty p shells aren't projected on, so their neighbours' counts and shares take in part of that weight.", "These states are calculated without spin–orbit coupling, which would split Se 4p.", "The remaining notes are on the crystal's structure and ground state.", "r²SCAN puts Cu's and Ag's filled d levels too high, so such a compound's gap is typically 0.8 to 1.5 eV too narrow, and can close."], "values": {"filled_shells": {"Ag 4d": {"electrons_per_atom": 9.9, "centre_eV": -1.37, "lower_mark_eV": -3.1, "upper_mark_eV": -0.4}, "V 3d": {"electrons_per_atom": 2.9, "centre_eV": -4.31, "lower_mark_eV": -6.1, "upper_mark_eV": -2.4}, "Se 4p": {"electrons_per_atom": 2.1, "centre_eV": -5.35, "lower_mark_eV": -6.8, "upper_mark_eV": -1.7}, "O 2p": {"electrons_per_atom": 4.8, "centre_eV": -3.43, "lower_mark_eV": -6.2, "upper_mark_eV": -1.1}}, "shares_within_0.3_eV_of_the_valence_band_top_percent": {"Ag 4d": 54, "O 2p": 41, "Se 4p": 1, "V 3d": 1, "the rest": 3}, "shares_within_0.3_eV_of_the_conduction_band_bottom_percent": {"V 3d": 86, "O 2p": 8, "Se 4p": 3, "Ag 4d": 1, "the rest": 3}, "shares_of_the_highest_filled_state_percent": {"Ag 4d": 53, "O 2p": 41, "Se 4p": 2, "the rest": 4}, "shares_of_the_lowest_empty_state_percent": {"V 3d": 90, "O 2p": 3, "Se 4p": 2, "Ag 4d": 2, "the rest": 3}}, "structure": {"cell": {"a": 4.145, "b": 20.187, "c": 5.22}, "sites": [["Ag", "4d", 0.1274, 0.0171, 0.25], ["V", "4d", 0.0517, 0.6927, 0.25], ["Se", "4d", 0.3077, 0.3791, 0.25], ["O", "4c", 0.0403, 0.25, 0], ["O", "4d", 0.3882, 0.4607, 0.25], ["O", "4d", 0.4358, 0.6876, 0.25], ["O", "8e", 0.0384, 0.1196, 0.0046]], "relaxed_in": "r²SCAN", "starting_structure": "a calculated one from the Materials Project"}, "ground_state": {"method": "r²SCAN", "program": "our DFT code", "energy_above_hull_meV_per_atom": 0, "magnetic_order": "none"}, "run_times": {"this_property": ["Our DFT code, r²SCAN single point with density of states (32 atoms, 126 k-points, 462-point k-mesh for the density of states): 55 s on 16 vCPUs (AMD EPYC)."]}}